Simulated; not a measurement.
{"formula": "K3BiO4", "space_group": "P-1", "property": "band gap under pressure", "method": {"name": "r²SCAN, from cells of slightly less and more volume with the shape and atoms relaxed, at 0 K", "program": "dft", "known_error": "In our tests of r²SCAN on nine mostly stiff crystals without moments, the gap's dE/d ln V was on average 1.0 eV from the measured one and its dE/dP 7 meV per GPa, though a soft crystal's error per GPa can be many times that."}, "notes": ["The slopes leave out spin–orbit coupling, which can change them.", "The remaining notes are on the crystal's structure and ground state.", "The gap in r²SCAN is typically 20 to 30% too narrow, by our tests."], "caution": "Some of these results are doubtful; see the notes after them.", "values": {"gap_slope_with_pressure_meV_per_GPa": 27.9, "gap_slope_with_log_volume_eV": -1.0, "least_direct_gap_slope_with_log_volume_eV": -0.85, "hydrostatic_bulk_modulus_GPa": 35.9}, "structure": {"cell": {"a": 6.45, "b": 6.606, "c": 7.671, "alpha": 101.11, "beta": 97.25, "gamma": 105.76}, "sites": [["K", "2i", 0.1455, 0.2719, 0.4658], ["K", "2i", 0.1693, 0.2776, 0.9803], ["K", "2i", 0.3361, 0.7314, 0.8334], ["Bi", "2i", 0.3465, 0.8013, 0.3143], ["O", "2i", 0.0559, 0.5602, 0.2711], ["O", "2i", 0.2643, 0.9769, 0.144], ["O", "2i", 0.3167, 0.9459, 0.5735], ["O", "2i", 0.4798, 0.3969, 0.7713]], "relaxed_in": "r²SCAN", "starting_structure": "a measured one from the Crystallography Open Database"}, "ground_state": {"method": "r²SCAN", "program": "dft", "energy_above_hull_meV_per_atom": 0, "band_gap_eV": 1.84, "band_gap_with_spin_orbit_eV": 1.87, "magnetic_order": "none"}, "notes_on_the_results": {"notes": ["With 2% less and more volume (steps of 0.02 in ln V), and the shape and atoms relaxed, the pressure changes by +0.74 and −0.70 GPa, which is a bulk modulus of 35.9 GPa. Each 1% of volume changes a by 0.33%, b by 0.17% and c by 0.53%, and the angles too.", "The r²SCAN gap changes by +18 meV when squeezed and by −22 meV when stretched, so dE/d ln V is −1.00 eV and dE/dP is 27.9 meV per GPa.", "The least direct gap changes by +15 meV when squeezed and by −19 meV when stretched, so its dE/d ln V is −0.85 eV and its dE/dP is 23.8 meV per GPa.", "A slope of under 1 eV in the volume is within the method's error, so even its sign is unsure."]}, "run_times": {"this_property": ["r²SCAN relaxation in a fixed cell, 11 runs (16 atoms, 150 k-points): from 22 s (3 steps) to 50 s (6 steps) on 16 vCPUs (AMD EPYC), summing to 6.1 min.", "r²SCAN single point with band energies, 3 runs (16 atoms, 36 k-points): from 8 s (bands at 37 k-points) to 14 s (bands at 83 k-points) on 16 vCPUs (AMD EPYC), summing to 33 s.", "Together these used 1.8 vCPU-hours."]}}